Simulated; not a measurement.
{"title": "In(CH₃)₃(g) + NH₂* → NH(In(CH₃)₂)* + CH₄(g), at a surface In atom on otherwise H-covered InN(0001)", "sort": "exchange with a surface group", "process": "epitaxy on InN from the vapour, or its doping, pretreatment or contamination", "equation": "In(CH₃)₃(g) + NH₂* → NH(In(CH₃)₂)* + CH₄(g)", "surface": "H-covered InN(0001): the face that ends in In. Three top atoms in four bear H, except at the reacting site. The site is two neighbouring top atoms (In and In), of which the first bears NH₂ and the second H. The step takes place at the first of those two atoms. In the equation, * marks a group on the surface.", "molecules": ["trimethylindium"], "series": [{"series": "exchange with a surface group, as the crystal changes (reaction: In(CH₃)₃(g) + NH₂* → NH(In(CH₃)₂)* + CH₄(g); face: (0001); cover of the other sites: H; other atom's group: H)", "what_changes": "the crystal", "here": "InN, at a surface In atom, with one top atom in four uncovered"}, {"series": "exchange with a surface group, as the reaction changes (crystal: InN; face: (0001); cover of the other sites: H; other atom's group: H; at a surface In atom, with one top atom in four uncovered)", "what_changes": "the reaction", "here": "In(CH₃)₃(g) + NH₂* → NH(In(CH₃)₂)* + CH₄(g)"}], "method": {"slab": "The slab has 8 atomic layers, and was built at the bulk's r²SCAN+rVV10 lattice constants. Its lowest two layers are held, as is the underside's ending of H on three dangling bonds in four and BF₃ on the fourth. The top's reconstruction and cover were chosen, and weren't tested against others. For this record DFT relaxed all but the 45 held atoms of the slab's 128 (In₄₈B₃N₄₉H₁₉F₉), in a periodic cell of 12.25 by 12.25 Å at 120° (1.30 nm²) that is 30 Å high.", "dft": "Plane-wave PAW DFT in our DFT code, with a cutoff of 570 eV (around which the plane waves fade out), a 2×2 mesh of k-points shifted from Γ by 0.5 and 0.5 of a step, Gaussian smearing of 0.02 eV and a dipole correction. Each gas is one molecule in a box, at the same cutoff. Structures were converged on r²SCAN+rVV10's own forces, to 0.03 eV/Å unless a doubt says otherwise, by our optimiser, in which a learned potential only chooses the next point. Each energy is then a single point with a search for lower electronic states, magnetic ones included. The values in HSE06-D3(BJ), rev-vdW-DF2 and RPBE are such single points on r²SCAN+rVV10's structures, and not those methods' own minima or saddles. RPBE has no dispersion term, so can put a state that dispersion binds, as it does a large adsorbed molecule, far too high.", "search": "Paths were searched with the potential PET-MAD (PET-MAD-S 1.6, learned from r²SCAN without spin), with D3(BJ) added. From 2 choices of reacting atoms it relaxed 112 poses with the bonds half made, tried to climb from 16 of them to saddles, and drove the bonds from 10 other starts, and found 24 paths, repeats included. One of the lowest paths was then tried in DFT. Each saddle has a negative curvature in DFT, and was followed down on both sides. A lower path, or another reaction altogether, may exist. Any barrier between the gas and the path's start wasn't searched for in DFT.", "zero_point_terms": "They are harmonic, from the vibrations of 18 atoms at and around the reacting bonds, with all the others held. Each is for r²SCAN+rVV10's own states, and needn't suit a method whose value is between others.", "warnings": "The optimiser's points go through the program's interface for dynamics, which can warn of a trajectory's energy whenever the search jumps to an unrelated structure. A real change of electronic state at a given structure shows against its single point, and is then listed as a doubt."}, "known_errors": ["This sort of step hasn't been checked against measurements. Where 17 of our saddles' energies from the gas were set against experiments, mostly for small molecules on silicon and metals, r²SCAN+rVV10 was off by 0.38 eV on average (70% of their mean size), and too low in 16. On the same structures the error was 0.30 eV (55%) in rev-vdW-DF2, 0.28 eV (51%) in RPBE.", "In 94 random steps of this kind, a second search with two to four times the tries found a path more than 0.1 eV lower, or one with no barrier, in 6, where barriers averaged 1.0 eV. Six slower ones hadn't ended, and neither search can find a mechanism that wasn't among its routes.", "On our structures, mostly of non-metals, VASP's single points repeated 133 of r²SCAN+rVV10's barriers to 0.008 eV on average (1% of their mean size), and 159 reaction energies to 0.012 eV (1%). A finer k-mesh moved such values by under 0.01 eV on average (under 1%), and by 0.17 eV at most.", "Energies are electronic ones, extrapolated to no smearing, with no zero-point, thermal or entropy terms and no spin–orbit coupling. They hold for this slab and coverage, and the slab's size wasn't varied for this case."], "doubts": ["Some of these results are doubtful; see the notes after them."], "reacting_bonds": {"site_and_mechanism": "the two bonds swap partners", "bonds_to_form": ["In129–N126", "C130–H127"], "bonds_to_break": ["In129–C130", "N126–H127"]}, "outcome": "One saddle was found on the path.", "values": [{"quantity": "barrier", "definition": "The energy of the saddle less that of the adsorbed complex. The path itself starts 0.04 eV above the latter, and no barrier between those two was calculated.", "eV": {"r²SCAN+rVV10": 1.15, "HSE06-D3(BJ)": 1.29, "rev-vdW-DF2": 1.12, "RPBE": 1.26}, "agreement": "The slab's 3 methods with dispersion span 0.17 eV, or 15% of r²SCAN+rVV10's value.", "zero_point_term_to_add_eV": {"r²SCAN+rVV10": -0.11}}, {"quantity": "saddle's energy from the gas", "definition": "The energy of the saddle less that of the reactants apart. It's negative where the saddle lies below the gas's level.", "eV": {"r²SCAN+rVV10": 0.48, "HSE06-D3(BJ)": 0.5, "rev-vdW-DF2": 0.6, "RPBE": 1.46}, "agreement": "The slab's 3 methods with dispersion agree on the sign, and span 0.12 eV, or 25% of r²SCAN+rVV10's value. RPBE, without dispersion, has the same sign as r²SCAN+rVV10.", "zero_point_term_to_add_eV": {"r²SCAN+rVV10": -0.08}}, {"quantity": "reverse barrier", "definition": "The energy of the saddle less that of the path's end.", "eV": {"r²SCAN+rVV10": 2.08, "HSE06-D3(BJ)": 2.17, "rev-vdW-DF2": 1.96, "RPBE": 1.92}, "agreement": "The slab's 3 methods with dispersion span 0.21 eV, or 10% of r²SCAN+rVV10's value.", "zero_point_term_to_add_eV": {"r²SCAN+rVV10": -0.1}}, {"quantity": "largest rise", "definition": "Each method's own largest rise from one state to a later one, between the reactants and the products, among the states that it calculated. In r²SCAN+rVV10 it's from the adsorbed complex to the saddle.", "eV": {"r²SCAN+rVV10": 1.15, "HSE06-D3(BJ)": 1.29, "rev-vdW-DF2": 1.12, "RPBE": 1.46}, "agreement": "The slab's 3 methods with dispersion span 0.17 eV, or 15% of r²SCAN+rVV10's value.", "zero_point_term_to_add_eV": {"r²SCAN+rVV10": -0.11}}, {"quantity": "adsorption energy", "definition": "The energy of the adsorbed complex less that of the reactants apart. It's negative where the gas binds, before it reacts. Only places near the reacting sites were searched.", "eV": {"r²SCAN+rVV10": -0.68, "HSE06-D3(BJ)": -0.79, "rev-vdW-DF2": -0.53, "RPBE": 0.2}, "agreement": "The slab's 3 methods with dispersion agree on the sign, and span 0.26 eV, or 38% of r²SCAN+rVV10's value. RPBE, without dispersion, has the opposite sign to r²SCAN+rVV10.", "zero_point_term_to_add_eV": {"r²SCAN+rVV10": 0.04}}, {"quantity": "reaction energy", "definition": "The energy of the products apart less that of the reactants apart. It's negative where the step releases energy. The surface after was relaxed from this path's end, and may not be in its lowest form.", "eV": {"r²SCAN+rVV10": -1.23, "HSE06-D3(BJ)": -1.27, "rev-vdW-DF2": -1.1, "RPBE": -0.62}, "agreement": "The slab's 3 methods with dispersion agree on the sign, and span 0.17 eV, or 14% of r²SCAN+rVV10's value. RPBE, without dispersion, has the same sign as r²SCAN+rVV10.", "zero_point_term_to_add_eV": {"r²SCAN+rVV10": 0.0}}, {"quantity": "reaction energy before anything leaves", "definition": "The energy of the path's end less that of the reactants apart.", "eV": {"r²SCAN+rVV10": -1.61, "HSE06-D3(BJ)": -1.67, "rev-vdW-DF2": -1.36, "RPBE": -0.46}, "agreement": "The slab's 3 methods with dispersion agree on the sign, and span 0.31 eV, or 19% of r²SCAN+rVV10's value. RPBE, without dispersion, has the same sign as r²SCAN+rVV10.", "zero_point_term_to_add_eV": {"r²SCAN+rVV10": 0.03}}, {"quantity": "desorption energy of what leaves", "definition": "The energy of the products apart less that of the path's end. It includes the surface's relaxation afterwards, and no barrier to it was searched for.", "eV": {"r²SCAN+rVV10": 0.37, "HSE06-D3(BJ)": 0.4, "rev-vdW-DF2": 0.27, "RPBE": -0.16}, "agreement": "The slab's 3 methods with dispersion agree on the sign, and span 0.13 eV, or 35% of r²SCAN+rVV10's value. RPBE, without dispersion, has the opposite sign to r²SCAN+rVV10.", "zero_point_term_to_add_eV": {"r²SCAN+rVV10": -0.03}}], "rate_constants": {"about": "log₁₀ of rates in s⁻¹ over one saddle at one site, by harmonic transition-state theory. Each takes its method's energies, and r²SCAN+rVV10's quantum vibrations of the atoms that the zero-point terms cover, with those under 50 cm⁻¹ raised to that. The spread is that of the methods with dispersion. It isn't the whole error, since tunnelling, other paths, anharmonic motion and the other atoms' entropy are left out. None is given where a barrier is too low for the theory, or from a molecule that the method binds by under 3kT. They haven't been checked against measurements, and aren't rates of growth or etching.", "tables": [{"of": "From the gas over the saddle. It's for a free site and an ideal gas at 1 Torr, and holds while adsorbed molecules mostly desorb again. None is given where they would mostly fill the site.", "rates": [{"celsius": 400, "log10_per_second": {"r²SCAN+rVV10": -3.7, "HSE06-D3(BJ)": -3.9, "rev-vdW-DF2": -4.6, "RPBE": -11.1}, "spread_in_decades": 0.9}, {"celsius": 550, "log10_per_second": {"r²SCAN+rVV10": -3.0, "HSE06-D3(BJ)": -3.2, "rev-vdW-DF2": -3.8, "RPBE": -9.1}, "spread_in_decades": 0.8}, {"celsius": 700, "log10_per_second": {"r²SCAN+rVV10": -2.5, "HSE06-D3(BJ)": -2.6, "rev-vdW-DF2": -3.2, "RPBE": -7.6}, "spread_in_decades": 0.7}]}, {"of": "From the adsorbed complex over the saddle. The molecule can desorb instead, so this doesn't rank gases by how readily they react.", "rates": [{"celsius": 400, "log10_per_second": {"r²SCAN+rVV10": 4.2, "HSE06-D3(BJ)": 3.2, "rev-vdW-DF2": 4.4, "RPBE": null}, "spread_in_decades": 1.2}, {"celsius": 550, "log10_per_second": {"r²SCAN+rVV10": 5.6, "HSE06-D3(BJ)": 4.8, "rev-vdW-DF2": 5.8, "RPBE": null}, "spread_in_decades": 1.0}, {"celsius": 700, "log10_per_second": {"r²SCAN+rVV10": 6.6, "HSE06-D3(BJ)": 5.9, "rev-vdW-DF2": 6.8, "RPBE": null}, "spread_in_decades": 0.9}]}, {"of": "Backwards from the path's end over the saddle. The molecule can desorb instead, so this doesn't rank gases by how readily they react.", "rates": [{"celsius": 400, "log10_per_second": {"r²SCAN+rVV10": -3.5, "HSE06-D3(BJ)": -4.1, "rev-vdW-DF2": -2.6, "RPBE": null}, "spread_in_decades": 1.5}, {"celsius": 550, "log10_per_second": {"r²SCAN+rVV10": -0.8, "HSE06-D3(BJ)": -1.3, "rev-vdW-DF2": -0.1, "RPBE": null}, "spread_in_decades": 1.2}, {"celsius": 700, "log10_per_second": {"r²SCAN+rVV10": 1.1, "HSE06-D3(BJ)": 0.6, "rev-vdW-DF2": null, "RPBE": null}}]}]}, "states": {"about": "All of these are r²SCAN+rVV10's, unless a key names another method. An atom's number is its place in the cell, and a bonded neighbour is any atom within about 1.3 times the sum of the covalent radii, which at a saddle can be a mere contact. Energies count from the surface before the step, with any arriving gas far away. An imaginary wavenumber is from DFT's curvature along a direction that the optimiser's model gave, so its size is a lower limit. Stiff vibrations are the harmonic ones above 1300 cm⁻¹, of the atoms around the reacting bonds alone. A slab's gap and edges are those of the whole thin slab at its k-points, surface states and underside included, so they aren't the material's own. Those points omit Γ, so they can overstate even the slab's gap, and serve only to compare states. Where a molecule has no bound empty level, its LUMO is a state of its box. The dipole is the whole cell's, and is positive where its positive end is on top.", "in_order": [{"state": "the surface before the step", "is": "a minimum", "lengths_Å": {"N126–H127": 1.02}, "stiff_vibrations_per_cm": [1536, 3425, 3518], "bonded_neighbours_Å": {"N126": "H128 1.02, H127 1.02, In6 2.28, In1 2.28", "H127": "N126 1.02"}, "bader_charges_e": {"N126": -1.27, "H127": 0.38}, "gap_eV": {"r²SCAN+rVV10": 1.36, "HSE06-D3(BJ)": 1.98}, "band_edges_from_the_vacuum_eV": {"r²SCAN+rVV10": {"highest_filled": -6.23, "lowest_empty": -4.87}, "HSE06-D3(BJ)": {"highest_filled": -6.67, "lowest_empty": -4.68}}, "dipole_e_Å": 1.06}, {"state": "the arriving gas", "is": "a molecule of InC₃H₉", "lengths_Å": {"In129–C130": 2.17}, "bonded_neighbours_Å": {"In129": "C130 2.17, C134 2.17, C138 2.17", "C130": "H132 1.09, H133 1.09, H131 1.09, In129 2.17"}, "bader_charges_e": {"In129": 1.23, "C130": -0.38}, "homo_lumo_gap_eV": {"r²SCAN+rVV10": 4.76, "HSE06-D3(BJ)": 5.4}}, {"state": "the adsorbed complex", "is": "a minimum off the path, the lowest that was found with the gas whole and none of the step's bonds parted, which may lie at another site", "energy_eV": -0.68, "lengths_Å": {"In129–C130": 2.17, "In129–H124": 2.14, "H139–In1": 2.44}, "bonded_neighbours_Å": {"In1": "N13 2.16, N16 2.16, N23 2.20, N126 2.31", "H124": "In12 1.78, In129 2.14", "In129": "H124 2.14, C134 2.17, C130 2.17, C138 2.21", "C130": "H133 1.09, H132 1.09, H131 1.09, In129 2.17", "H139": "C138 1.10"}, "bader_charges_e": {"In1": 1.57, "H124": -0.42, "In129": 1.23, "C130": -0.37, "H139": -0.11, "sum over the atoms from the gas": -0.06}, "gap_eV": {"r²SCAN+rVV10": 0.94, "HSE06-D3(BJ)": 1.62}, "dipole_e_Å": 0.93, "other_bonds_since_the_reactants": "H124–In129 formed"}, {"state": "the path's start", "is": "a minimum", "energy_eV": -0.63, "lengths_Å": {"In129–N126": 3.68, "C130–H127": 2.59, "In129–C130": 2.19, "N126–H127": 1.02}, "other_bonds_since_the_reactants": "H119–In129 formed"}, {"state": "the saddle", "is": "a saddle", "energy_eV": 0.48, "lengths_Å": {"In129–N126": 3.25, "C130–H127": 1.38, "In129–C130": 2.45, "N126–H127": 1.39}, "angles_deg": {"C130–In129–N126": 55, "H127–N126–In129": 38, "In129–C130–H127": 68, "N126–H127–C130": 161}, "imaginary_wavenumber_per_cm": 1304, "bonded_neighbours_Å": {"N126": "H128 1.02, In6 2.19, In1 2.22", "H127": "C130 1.38", "In129": "H119 1.97, C134 2.15, C138 2.15, C130 2.45", "C130": "H131 1.09, H132 1.09, H133 1.10, H127 1.38, In129 2.45"}, "bader_charges_e": {"N126": -1.31, "H127": 0.35, "In129": 1.29, "C130": -0.4}, "gap_eV": {"r²SCAN+rVV10": 0.99, "HSE06-D3(BJ)": 1.61}, "dipole_e_Å": 1.32, "other_bonds_since_the_reactants": "H119–In129 formed"}, {"state": "the path's end", "is": "a minimum", "energy_eV": -1.61, "lengths_Å": {"In129–N126": 2.2, "C130–H127": 1.09, "In129–C130": 5.62, "N126–H127": 5.15}, "bonded_neighbours_Å": {"N126": "H128 1.02, In129 2.20, In6 2.22, In1 2.23", "H127": "C130 1.09", "In129": "H119 2.03, C134 2.16, C138 2.16, N126 2.20", "C130": "H133 1.09, H131 1.09, H127 1.09, H132 1.09"}, "bader_charges_e": {"N126": -1.39, "H127": 0.0, "In129": 1.3, "C130": -0.08}, "gap_eV": {"r²SCAN+rVV10": 1.36, "HSE06-D3(BJ)": 1.98}, "dipole_e_Å": 1.27, "other_bonds_since_the_reactants": "H119–In129 formed"}, {"state": "the surface after the step", "is": "a minimum", "lengths_Å": {"In129–N126": 2.2}, "bonded_neighbours_Å": {"N126": "H128 1.02, In129 2.20, In6 2.22, In1 2.22", "In129": "H119 2.04, C134 2.16, C138 2.16, N126 2.20"}, "bader_charges_e": {"N126": -1.39, "In129": 1.3}, "gap_eV": {"r²SCAN+rVV10": 1.35, "HSE06-D3(BJ)": 1.97}, "band_edges_from_the_vacuum_eV": {"r²SCAN+rVV10": {"highest_filled": -6.11, "lowest_empty": -4.76}, "HSE06-D3(BJ)": {"highest_filled": -6.56, "lowest_empty": -4.58}}, "dipole_e_Å": 1.15, "other_bonds_since_the_reactants": "H119–In129 formed"}, {"state": "the leaving gas", "is": "a molecule of CH₄", "lengths_Å": {"C130–H127": 1.09}, "bonded_neighbours_Å": {"H127": "C130 1.09", "C130": "H127 1.09, H132 1.09, H133 1.09, H131 1.09"}, "bader_charges_e": {"H127": -0.01, "C130": 0.02}, "homo_lumo_gap_eV": {"r²SCAN+rVV10": 9.74, "HSE06-D3(BJ)": 10.18}}]}, "structures": {"about": "Positions in Å of the reacting groups and the atoms that hold them, with the vacuum along +z. The slab is periodic in its plane, so two bonded atoms may be printed a cell apart. The minima and saddles are r²SCAN+rVV10's.", "the path's start": "In1 4.06 0.17 17.27; In6 4.05 3.39 17.20; H119 7.07 1.66 19.03; N126 3.80 1.87 18.80; H127 4.58 1.87 19.46; H128 2.96 1.89 19.37; In129 6.59 0.97 21.03; C130 5.71 2.92 21.53; H131 6.00 3.68 20.81; H132 4.62 2.88 21.60; H133 6.10 3.23 22.51; C134 5.10 -0.57 20.51; H135 5.11 -0.81 19.44; H136 5.33 -1.51 21.01; H137 4.09 -0.26 20.78; C138 8.56 0.40 21.71; H139 8.53 0.27 22.80; H140 8.87 -0.54 21.26; H141 9.30 1.17 21.48", "the saddle": "In1 4.07 0.20 17.32; In6 4.05 3.35 17.27; H119 7.01 1.51 18.95; N126 3.93 1.82 18.83; H127 4.69 2.19 19.94; H128 3.02 1.81 19.30; In129 6.41 0.85 20.70; C130 5.14 2.92 21.01; H131 5.88 3.67 20.72; H132 4.17 3.41 21.06; H133 5.34 2.65 22.06; C134 4.93 -0.71 20.67; H135 4.85 -1.16 19.68; H136 5.20 -1.51 21.36; H137 3.96 -0.29 20.95; C138 8.20 1.39 21.76; H139 8.04 1.32 22.84; H140 9.01 0.72 21.48; H141 8.46 2.41 21.50", "the path's end": "In1 4.07 0.17 17.25; In6 4.06 3.34 17.26; H119 6.98 1.78 19.01; N126 3.93 1.76 18.81; H127 5.07 6.73 19.56; H128 3.05 1.76 19.32; In129 5.48 1.73 20.38; C130 4.11 7.15 19.87; H131 4.01 8.19 19.55; H132 3.26 6.55 19.55; H133 4.10 7.15 20.96; C134 5.59 -0.26 21.20; H135 5.18 -0.99 20.51; H136 6.62 -0.53 21.43; H137 5.00 -0.28 22.13; C138 5.58 3.70 21.25; H139 5.03 3.70 22.20; H140 6.61 4.00 21.44; H141 5.12 4.43 20.58"}, "notes_on_the_results": {"doubts": ["As relaxed, the surface differs from the surface as it was built and described: it has gained 1 In–N bond.", "Off the path, the search met a minimum at -1.50 eV in r²SCAN+rVV10, in which bonds have already changed (In129–C130 parted). So there may be an easier way, and no value counts from it."]}, "run_times": ["relaxations with the learned potential PET-MAD and D3(BJ) (128 atoms): 89 s on 8 vCPUs (Intel Xeon).", "search for the step's paths with the learned potential PET-MAD and D3(BJ) (141 atoms): 2,519 s on 16 vCPUs (Intel Xeon).", "r²SCAN+rVV10 relaxation in our DFT code, with the learned potential PET-MAD choosing the steps, 5 runs (128 to 141 atoms): 77 to 224 s each on 16 vCPUs (AMD EPYC).", "r²SCAN+rVV10 single point in our DFT code, with a search for lower electronic states, 8 runs (128 to 141 atoms): 156 to 252 s each on 16 vCPUs (AMD EPYC).", "r²SCAN+rVV10 relaxation of a molecule in our DFT code, with the learned potential PET-MAD choosing the steps, 2 runs (5 to 13 atoms): 21 to 29 s each on 8 vCPUs (AMD EPYC).", "r²SCAN+rVV10 single point of a molecule in our DFT code, with a search for lower electronic states, 2 runs (5 to 13 atoms): 16 to 27 s each on 8 vCPUs (AMD EPYC).", "r²SCAN+rVV10 search for saddles and their ends in our DFT code, with the learned potential PET-MAD choosing the steps (141 atoms): 991 s on 16 vCPUs (AMD EPYC).", "rev-vdW-DF2 single point of a molecule in our DFT code, with a search for lower electronic states, 2 runs (5 to 13 atoms): 11 to 19 s each on 8 vCPUs (AMD EPYC).", "RPBE single point of a molecule in our DFT code, with a search for lower electronic states, 2 runs (5 to 13 atoms): 7 to 12 s each on 8 vCPUs (AMD EPYC).", "HSE06-D3(BJ) single point of a molecule in our DFT code, with a search for lower electronic states, 2 runs (5 to 13 atoms): 13 to 27 s each on 8 vCPUs (AMD EPYC).", "rev-vdW-DF2 single point in our DFT code, with a search for lower electronic states (128 atoms): 114 s on 16 vCPUs (AMD EPYC).", "RPBE single point in our DFT code, with a search for lower electronic states (128 atoms): 132 s on 16 vCPUs (AMD EPYC).", "HSE06-D3(BJ) single point in our DFT code, with a search for lower electronic states (128 atoms): 29 s on one H200.", "rev-vdW-DF2 single points on 4 structures in our DFT code, with a search for lower electronic states (141 atoms): 962 s on 16 vCPUs (AMD EPYC).", "RPBE single points on 4 structures in our DFT code, with a search for lower electronic states (141 atoms): 931 s on 16 vCPUs (AMD EPYC).", "HSE06-D3(BJ) single points on 4 structures in our DFT code, with a search for lower electronic states (141 atoms): 135 s on one H100.", "r²SCAN+rVV10 force constants by finite differences in our DFT code, 5 runs (128 to 141 atoms): 587 to 3,900 s each on 16 vCPUs (AMD EPYC, Intel Xeon).", "r²SCAN+rVV10 force constants by finite differences in our DFT code, 2 runs (5 to 13 atoms): 65 to 249 s each on 8 vCPUs (AMD EPYC)."]}